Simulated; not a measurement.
{"material": "TiN on InAs(001)", "family": "semiconductors under one contact", "design": {"semiconductor": "InAs", "face": "(001)", "contact": "TiN"}, "name": "TiN on InAs(001)", "semiconductor": "InAs", "semiconductor_face": "(001)", "contact": "TiN", "contact_structure": "rock salt", "contact_space_group": "Fm-3m", "spin": "none, so any magnetic order is left out", "terminating_element": null, "segregated_element": null, "method": "Periodic cells of alternating semiconductor and contact, each with two interfaces and its own orientation of the contact, which takes the strain. The learned potential PET-MAD chose each cell's endings and arrangement. Our DFT code then relaxed all but the semiconductor's middle in r²SCAN (PAW, 480 eV). A barrier joins r²SCAN's Fermi level to the bulk's HSE06 band edges through the electrostatic potential in that middle, with spin–orbit coupling in the valence edge. It and the interface energy are means of the cell's two interfaces. The interface energy is against the bulk semiconductor and the strained contact, whose strain energy is the learned potential's, at the chemical potentials given, which are in the middle of any range that is left free, and against the pure element for any added atoms. That with no reservoir has each cell at the potentials that favour it least, of those that the two crystals allow. A relaxation has settled once its forces are under 0.12 eV/Å and the next step promises under 0.03 eV, or once they are under 0.35 eV/Å and two steps have gained under 0.03 eV.", "check_against_measurements": {"summary": "The calculated electron barriers were compared with 84 published values, for cleanly laid metals and a few silicides on 16 semiconductors, and their difference between two semiconductors under one contact was 0.42 eV off (root mean square), or 0.38 eV without two partly finished cases. Diamond, SiC, GaN and ZnO were then set aside, as their barriers had been 0.6 to 1.2 eV off in separate checks of changing the contact, and on the other eleven it was 0.30 eV off, against 0.58 eV for predicting none, with barriers that were 0.16 eV too low on average, and nearly 0.4 eV on ZnS, ZnTe and CdTe. The difference between two contacts on one III–V crystal was worse than predicting none, and so was that between two nitrides or other such compounds on Si or Ge. On Ge, counting a later comparison, six of the seven contacts that were calculated under 0.35 eV measure 0.49 to 0.60. The ordered alloys, InAs, GaSb, AlSb, AlP, BP, BAs, BeTe, CdSe, the polar faces of CdS, compound contacts on any of these but Si and Ge, hole barriers, interface energies and the effect of changing the face are unchecked.", "properties": {"electron barrier": {"bar": "missed, with an error in a change of 0.42 eV, against a bar of 0.40 and 1.50 for predicting no change, once two partly finished cases are counted", "least_change_taken_as_resolved": "0.45 eV"}}, "failed": {"a barrier's change between two contacts on one III–V crystal": "an error in a change of 0.22 eV, against a bar of 0.40 and 0.17 for predicting no change", "a barrier's change between two nitrides or other such compounds on Si or Ge": "an error in a change of 0.36 eV, against a bar of 0.40 and 0.26 for predicting no change"}}, "notes": ["arsenic's chemical potential is against its layers as r²SCAN relaxed them, which lie much further apart than in grey arsenic", "every interface is clean and at 0 K; the search lets the outer 3 to 4 Å of each crystal mix, which for a reactive metal can take up most or all of the contact, as that may be only 11 Å thick", "the search is short and can miss the lowest arrangement, and the barriers have no image lowering or band bending", "the k-mesh is shifted to leave out the zone's centre, so states at a band's very edge aren't sampled; a negative barrier means that the Fermi level lies in the band, and its size is rough", "VASP supplied the band edges' small steps from the k-mesh to the true extrema, and the spin–orbit shift"], "caution": "Some of these results are doubtful; see the notes after them.", "electron_barrier_eV": -0.48, "hole_barrier_eV": 0.73, "hse06_band_gap_eV": 0.25, "interface_energy_J_per_m2": 1.71, "interface_energy_with_no_reservoir_J_per_m2": 2.81, "values_are": "means over the cells", "cells_without_a_result": 0, "barrier_standard_error_eV": 0.14, "barrier_standard_error_is": "from these cells' scatter", "chemical_potentials_against_the_elements_eV": {"In": -0.39, "As": -0.39, "Ti": -1.95, "N": -1.95}, "cells": [{"contact_face": "(100)", "contact_strains_percent": [2.1, 2.1], "area_angstrom2": 93.3, "formula": "As46In40N69Ti70", "electron_barrier_eV": -0.34, "hole_barrier_eV": 0.59, "interface_energy_J_per_m2": 1.65, "k_mesh": [4, 4, 1], "largest_force_eV_per_angstrom": 0.105, "relaxation_settled": true, "thickest_mixed_layer_angstrom": 0.0, "contact_atoms": 139, "contact_atoms_over_3.6_angstrom_from_the_semiconductors": 103, "structure_from_the_learned_potential": {"lattice_angstrom": [[4.319, 8.638, 0.0], [-8.638, 4.319, 0.0], [-2.049, -1.209, 42.213]], "species": ["N", "N", "N", "N", "Ti", "Ti", "N", "N", "Ti", "Ti", "N", "N", "Ti", "Ti", "N", "N", "Ti", "Ti", "Ti", "Ti", "Ti", "Ti", "Ti", "Ti", "N", "N", "N", "N", "N", "N", "Ti", "Ti", "Ti", "Ti", "Ti", "Ti", "N", "N", "N", "N", "As", "As", "As", "As", "As", "In", "In", "In", "In", "In", "As", "As", "As", "As", "As", "In", "In", "In", "In", "In", "As", "As", "As", "As", "As", "In", "In", "In", "In", "In", "As", "As", "As", "As", "As", "In", "In", "In", "In", "In", "As", "As", "As", "As", "As", "In", "In", "In", "In", "In", "As", "As", "As", "As", "As", "In", "In", "In", "In", "In", "As", "As", "As", "As", "As", "In", "In", "In", "In", "In", "As", "As", "As", "As", "As", "In", "In", "In", "In", "In", "As", "As", "As", "As", "As", "As", "N", "N", "N", "N", "N", "Ti", "Ti", "N", "Ti", "N", "Ti", "Ti", "N", "N", "Ti", "Ti", "Ti", "Ti", "Ti", "Ti", "Ti", "Ti", "N", "Ti", "Ti", "Ti", "N", "Ti", "N", "Ti", "N", "N", "N", "N", "N", "Ti", "N", "N", "Ti", "N", "N", "N", "N", "N", "N", "N", "N", "N", "N", "Ti", "Ti", "Ti", "Ti", "Ti", "Ti", "Ti", "Ti", "Ti", "Ti", "N", "N", "N", "N", "N", "N", "N", "N", "N", "N", "Ti", "Ti", "Ti", "Ti", "Ti", "Ti", "Ti", "Ti", "Ti", "Ti", "N", "N", "N", "N", "N", "N", "N", "N", "N", "N", "Ti", "Ti", "Ti", "Ti", "Ti", "Ti", "Ti", "Ti", "Ti", "Ti"], "cartesian_positions_angstrom": [[-7.127, 4.093, -17.604], [2.794, 8.842, -17.603], [2.364, 5.828, -17.592], [-6.698, 7.108, -17.593], [-4.538, 11.416, -17.634], [0.2, 1.522, -17.635], [-3.255, 9.697, -17.566], [-1.08, 3.239, -17.564], [0.619, 4.541, -17.617], [-4.957, 8.396, -17.619], [-0.664, 6.254, -17.542], [-3.67, 6.682, -17.543], [-2.822, 1.963, -17.595], [-1.516, 10.974, -17.596], [-0.226, 9.286, -17.537], [-4.108, 3.65, -17.537], [1.023, 7.563, -17.591], [-5.362, 5.375, -17.593], [-2.389, 4.961, -17.548], [-1.951, 7.978, -17.549], [-7.145, 4.092, -15.642], [2.811, 8.844, -15.642], [2.368, 5.817, -15.607], [-6.705, 7.118, -15.606], [0.692, 4.532, -15.57], [-5.026, 8.407, -15.57], [-2.716, 1.926, -15.534], [-1.618, 11.012, -15.534], [0.225, 1.456, -15.532], [-4.559, 11.482, -15.531], [-1.044, 3.206, -15.499], [-3.293, 9.731, -15.501], [-0.631, 6.255, -15.464], [-3.704, 6.684, -15.465], [-0.22, 9.288, -15.45], [-4.114, 3.653, -15.446], [1.09, 7.579, -15.47], [-5.423, 5.36, -15.47], [-1.938, 7.996, -15.42], [-2.396, 4.942, -15.418], [-0.006, 10.796, -13.144], [-0.122, 3.237, -12.892], [-4.193, 9.701, -12.89], [-0.126, 5.718, -12.812], [-4.197, 7.221, -12.81], [-2.076, 10.684, -11.516], [-2.249, 2.258, -11.522], [-6.503, 6.697, -11.47], [2.181, 6.244, -11.477], [-2.161, 6.473, -11.226], [2.218, 8.59, -10.148], [-6.536, 4.352, -10.145], [-2.042, 8.674, -9.801], [-2.274, 4.269, -9.806], [-6.477, 8.632, -9.707], [-8.639, 4.315, -8.524], [0.157, 8.63, -8.409], [-4.473, 4.318, -8.41], [-0.082, 4.298, -8.313], [-4.237, 8.65, -8.31], [0.001, 10.793, -6.884], [-4.328, 6.455, -6.858], [-4.309, 10.856, -6.881], [-0.009, 2.092, -6.881], [0.011, 6.492, -6.858], [2.16, 6.478, -5.344], [-2.16, 2.16, -5.344], [-2.16, 6.478, -5.344], [-2.16, 10.797, -5.344], [-6.478, 6.478, -5.344], [2.16, 8.638, -3.818], [-2.16, 4.319, -3.818], [-2.16, 8.638, -3.818], [-6.478, 4.319, -3.818], [2.16, 4.319, -3.818], [-4.319, 8.638, -2.29], [0.0, 0.0, -2.29], [0.0, 4.319, -2.29], [0.0, 8.638, -2.29], [-4.319, 4.319, -2.29], [-4.319, 10.797, -0.764], [0.0, 2.16, -0.764], [0.0, 6.478, -0.764], [-4.319, 2.16, -0.764], [-4.319, 6.478, -0.764], [-2.16, 6.478, 0.764], [-2.16, 10.797, 0.764], [-6.478, 6.478, 0.764], [2.16, 6.478, 0.764], [-2.16, 2.16, 0.764], [-2.16, 8.638, 2.29], [-6.478, 4.319, 2.29], [2.16, 4.319, 2.29], [2.16, 8.638, 2.29], [-2.16, 4.319, 2.29], [0.0, 4.319, 3.818], [0.0, 8.638, 3.818], [-4.319, 4.319, 3.818], [-4.319, 8.638, 3.818], [4.319, 8.638, 3.818], [0.0, 6.478, 5.344], [-4.319, 2.16, 5.344], [-4.319, 6.478, 5.344], [-4.319, 10.797, 5.344], [0.0, 2.16, 5.344], [-6.48, 6.339, 6.875], [2.15, 6.42, 6.794], [-2.15, 2.296, 6.825], [-2.157, 6.611, 6.901], [-2.169, 10.744, 6.921], [2.173, 8.663, 8.11], [2.097, 4.249, 8.285], [-2.065, 4.456, 8.393], [-6.432, 4.211, 8.518], [-2.156, 8.667, 8.663], [4.18, 8.606, 9.781], [0.274, 8.68, 9.888], [-4.125, 4.222, 9.986], [-4.549, 8.625, 9.974], [0.073, 4.336, 9.988], [-5.373, 6.214, 11.234], [-0.631, 2.081, 11.351], [-5.216, 10.873, 11.409], [-3.143, 2.131, 11.412], [0.934, 6.592, 11.423], [-3.889, 6.804, 13.033], [-7.47, 4.169, 14.023], [-0.553, 9.366, 14.065], [2.462, 8.912, 14.066], [-7.061, 7.238, 14.092], [-4.463, 3.725, 14.096], [-0.163, 1.629, 14.073], [-3.189, 1.99, 14.094], [-1.414, 3.327, 14.12], [-4.838, 11.526, 14.1], [-3.524, 9.829, 14.126], [0.773, 7.558, 14.11], [-5.859, 5.391, 14.096], [-0.962, 6.315, 14.142], [2.034, 5.89, 14.176], [-5.395, 8.622, 14.184], [-2.146, 8.192, 14.204], [-2.604, 4.915, 14.202], [0.318, 4.614, 14.226], [-1.847, 11.101, 14.231], [2.471, 8.928, 16.176], [-7.015, 7.171, 16.186], [-4.433, 3.772, 16.19], [-5.73, 5.476, 16.137], [-7.49, 4.212, 16.196], [-3.589, 9.784, 16.209], [-0.997, 6.359, 16.216], [-0.126, 1.589, 16.156], [-0.503, 9.353, 16.229], [0.755, 7.626, 16.175], [-1.428, 3.269, 16.233], [-4.859, 11.53, 16.173], [-5.301, 8.492, 16.174], [-3.146, 2.015, 16.176], [-2.274, 8.075, 16.182], [-2.706, 5.042, 16.181], [2.06, 5.933, 16.248], [-1.844, 11.098, 16.196], [0.315, 4.605, 16.204], [-4.016, 6.767, 16.271], [-0.981, 6.337, 18.321], [-1.414, 3.312, 18.324], [2.476, 8.93, 18.306], [2.045, 5.907, 18.332], [-4.004, 6.769, 18.305], [-4.437, 3.748, 18.312], [-0.547, 9.362, 18.324], [-7.026, 7.2, 18.305], [-7.458, 4.18, 18.31], [-3.568, 9.795, 18.316], [-5.742, 5.473, 18.262], [-1.843, 11.095, 18.286], [-2.272, 8.069, 18.279], [-2.713, 5.04, 18.278], [-0.12, 1.585, 18.273], [-4.865, 11.53, 18.283], [-5.3, 8.5, 18.277], [-3.142, 2.016, 18.284], [0.748, 7.638, 18.287], [0.313, 4.609, 18.296], [-2.709, 5.043, 20.414], [-3.14, 2.021, 20.409], [0.747, 7.635, 20.407], [0.316, 4.61, 20.409], [-5.727, 5.473, 20.407], [-1.842, 11.091, 20.413], [-2.275, 8.066, 20.414], [-0.113, 1.587, 20.4], [-4.862, 11.522, 20.405], [-5.296, 8.495, 20.407], [-7.454, 4.18, 20.41], [-3.57, 9.794, 20.414], [-4.003, 6.771, 20.406], [-4.437, 3.75, 20.417], [2.476, 8.933, 20.41], [2.043, 5.905, 20.412], [-7.025, 7.2, 20.408], [-0.55, 9.366, 20.414], [-0.985, 6.341, 20.417], [-1.414, 3.319, 20.41], [-4.434, 3.748, 22.521], [-0.547, 9.365, 22.507], [-0.984, 6.342, 22.508], [-1.411, 3.318, 22.495], [-7.45, 4.177, 22.504], [-3.568, 9.792, 22.506], [-4.001, 6.77, 22.517], [2.477, 8.931, 22.488], [2.046, 5.906, 22.491], [-7.023, 7.199, 22.492], [-4.863, 11.523, 22.528], [-5.298, 8.493, 22.535], [-5.724, 5.471, 22.551], [-1.84, 11.094, 22.545], [0.745, 7.637, 22.53], [0.314, 4.619, 22.528], [-0.113, 1.583, 22.526], [-2.279, 8.066, 22.547], [-2.715, 5.051, 22.553], [-3.14, 2.029, 22.535]]}, "structure_relaxed_in_r2scan": {"lattice_angstrom": [[4.319, 8.638, 0.0], [-8.638, 4.319, 0.0], [-2.051, -1.209, 42.171]], "species": ["N", "N", "N", "N", "Ti", "Ti", "N", "N", "Ti", "Ti", "N", "N", "Ti", "Ti", "N", "N", "Ti", "Ti", "Ti", "Ti", "Ti", "Ti", "Ti", "Ti", "N", "N", "N", "N", "N", "N", "Ti", "Ti", "Ti", "Ti", "Ti", "Ti", "N", "N", "N", "N", "As", "As", "As", "As", "As", "In", "In", "In", "In", "In", "As", "As", "As", "As", "As", "In", "In", "In", "In", "In", "As", "As", "As", "As", "As", "In", "In", "In", "In", "In", "As", "As", "As", "As", "As", "In", "In", "In", "In", "In", "As", "As", "As", "As", "As", "In", "In", "In", "In", "In", "As", "As", "As", "As", "As", "In", "In", "In", "In", "In", "As", "As", "As", "As", "As", "In", "In", "In", "In", "In", "As", "As", "As", "As", "As", "In", "In", "In", "In", "In", "As", "As", "As", "As", "As", "As", "N", "N", "N", "N", "N", "Ti", "Ti", "N", "Ti", "N", "Ti", "Ti", "N", "N", "Ti", "Ti", "Ti", "Ti", "Ti", "Ti", "Ti", "Ti", "N", "Ti", "Ti", "Ti", "N", "Ti", "N", "Ti", "N", "N", "N", "N", "N", "Ti", "N", "N", "Ti", "N", "N", "N", "N", "N", "N", "N", "N", "N", "N", "Ti", "Ti", "Ti", "Ti", "Ti", "Ti", "Ti", "Ti", "Ti", "Ti", "N", "N", "N", "N", "N", "N", "N", "N", "N", "N", "Ti", "Ti", "Ti", "Ti", "Ti", "Ti", "Ti", "Ti", "Ti", "Ti", "N", "N", "N", "N", "N", "N", "N", "N", "N", "N", "Ti", "Ti", "Ti", "Ti", "Ti", "Ti", "Ti", "Ti", "Ti", "Ti"], "cartesian_positions_angstrom": [[-7.128, 4.096, -17.575], [2.792, 8.843, -17.575], [2.363, 5.828, -17.563], [-6.7, 7.111, -17.562], [-4.532, 11.407, -17.63], [0.194, 1.529, -17.635], [-3.252, 9.698, -17.553], [-1.083, 3.239, -17.551], [0.616, 4.552, -17.613], [-4.952, 8.394, -17.615], [-0.665, 6.261, -17.536], [-3.672, 6.68, -17.536], [-2.83, 1.976, -17.59], [-1.509, 10.966, -17.592], [-0.23, 9.279, -17.522], [-4.108, 3.66, -17.521], [1.018, 7.563, -17.602], [-5.353, 5.372, -17.603], [-2.371, 4.964, -17.572], [-1.963, 7.978, -17.565], [-7.139, 4.1, -15.628], [2.803, 8.835, -15.627], [2.376, 5.814, -15.591], [-6.71, 7.127, -15.592], [0.689, 4.532, -15.584], [-5.024, 8.406, -15.583], [-2.72, 1.93, -15.55], [-1.612, 11.014, -15.549], [0.22, 1.46, -15.537], [-4.556, 11.482, -15.533], [-1.045, 3.189, -15.49], [-3.292, 9.745, -15.494], [-0.626, 6.253, -15.462], [-3.7, 6.693, -15.461], [-0.242, 9.27, -15.453], [-4.099, 3.674, -15.446], [1.089, 7.576, -15.477], [-5.424, 5.363, -15.48], [-1.94, 7.993, -15.431], [-2.399, 4.946, -15.439], [-0.007, 10.791, -13.149], [-0.103, 3.245, -12.9], [-4.224, 9.696, -12.9], [-0.112, 5.732, -12.811], [-4.217, 7.209, -12.809], [-2.079, 10.662, -11.539], [-2.251, 2.283, -11.541], [-6.505, 6.693, -11.477], [2.179, 6.251, -11.481], [-2.163, 6.473, -11.259], [2.22, 8.603, -10.147], [-6.543, 4.343, -10.144], [-2.037, 8.662, -9.802], [-2.286, 4.285, -9.803], [-6.48, 8.633, -9.717], [-8.64, 4.316, -8.523], [0.162, 8.63, -8.415], [-4.483, 4.32, -8.415], [-0.085, 4.3, -8.329], [-4.237, 8.65, -8.329], [-0.0, 10.794, -6.879], [-4.33, 6.46, -6.856], [-4.309, 10.852, -6.88], [-0.01, 2.099, -6.879], [0.011, 6.49, -6.856], [2.16, 6.478, -5.344], [-2.16, 2.16, -5.344], [-2.16, 6.478, -5.344], [-2.16, 10.797, -5.344], [-6.478, 6.478, -5.344], [2.16, 8.638, -3.818], [-2.16, 4.319, -3.818], [-2.16, 8.638, -3.818], [-6.478, 4.319, -3.818], [2.16, 4.319, -3.818], [-4.319, 8.638, -2.29], [0.0, 0.0, -2.29], [0.0, 4.319, -2.29], [0.0, 8.638, -2.29], [-4.319, 4.319, -2.29], [-4.319, 10.797, -0.764], [0.0, 2.16, -0.764], [0.0, 6.478, -0.764], [-4.319, 2.16, -0.764], [-4.319, 6.478, -0.764], [-2.16, 6.478, 0.764], [-2.16, 10.797, 0.764], [-6.478, 6.478, 0.764], [2.16, 6.478, 0.764], [-2.16, 2.16, 0.764], [-2.16, 8.638, 2.29], [-6.478, 4.319, 2.29], [2.16, 4.319, 2.29], [2.16, 8.638, 2.29], [-2.16, 4.319, 2.29], [0.0, 4.319, 3.818], [0.0, 8.638, 3.818], [-4.319, 4.319, 3.818], [-4.319, 8.638, 3.818], [4.319, 8.638, 3.818], [0.0, 6.478, 5.344], [-4.319, 2.16, 5.344], [-4.319, 6.478, 5.344], [-4.319, 10.797, 5.344], [0.0, 2.16, 5.344], [-6.481, 6.331, 6.887], [2.15, 6.416, 6.804], [-2.149, 2.296, 6.841], [-2.154, 6.61, 6.911], [-2.17, 10.732, 6.923], [2.174, 8.66, 8.118], [2.094, 4.245, 8.284], [-2.065, 4.454, 8.396], [-6.442, 4.195, 8.508], [-2.149, 8.664, 8.663], [4.175, 8.589, 9.803], [0.28, 8.668, 9.908], [-4.134, 4.234, 9.999], [-4.541, 8.623, 9.974], [0.078, 4.321, 10.001], [-5.364, 6.26, 11.189], [-0.638, 2.074, 11.346], [-5.225, 10.846, 11.407], [-3.144, 2.131, 11.41], [0.921, 6.558, 11.434], [-3.894, 6.783, 13.016], [-7.476, 4.167, 14.047], [-0.554, 9.368, 14.094], [2.464, 8.918, 14.11], [-7.05, 7.237, 14.118], [-4.458, 3.731, 14.136], [-0.168, 1.642, 14.09], [-3.207, 1.981, 14.112], [-1.404, 3.332, 14.136], [-4.817, 11.538, 14.119], [-3.527, 9.826, 14.159], [0.783, 7.539, 14.13], [-5.877, 5.388, 14.131], [-0.96, 6.315, 14.173], [2.042, 5.897, 14.195], [-5.386, 8.64, 14.198], [-2.14, 8.207, 14.202], [-2.594, 4.911, 14.211], [0.326, 4.619, 14.233], [-1.846, 11.114, 14.242], [2.471, 8.928, 16.213], [-7.006, 7.182, 16.216], [-4.428, 3.78, 16.222], [-5.73, 5.479, 16.145], [-7.496, 4.231, 16.228], [-3.582, 9.782, 16.238], [-0.992, 6.364, 16.238], [-0.124, 1.594, 16.169], [-0.49, 9.346, 16.252], [0.756, 7.626, 16.184], [-1.432, 3.258, 16.247], [-4.853, 11.533, 16.181], [-5.301, 8.504, 16.175], [-3.148, 2.018, 16.185], [-2.26, 8.086, 16.182], [-2.699, 5.038, 16.181], [2.068, 5.94, 16.262], [-1.844, 11.101, 16.194], [0.316, 4.608, 16.197], [-4.004, 6.774, 16.296], [-0.977, 6.336, 18.327], [-1.41, 3.313, 18.327], [2.478, 8.933, 18.316], [2.044, 5.912, 18.336], [-4.004, 6.772, 18.306], [-4.436, 3.749, 18.317], [-0.545, 9.365, 18.328], [-7.031, 7.204, 18.314], [-7.464, 4.182, 18.321], [-3.567, 9.801, 18.322], [-5.744, 5.469, 18.273], [-1.839, 11.098, 18.291], [-2.272, 8.073, 18.285], [-2.707, 5.037, 18.281], [-0.121, 1.592, 18.28], [-4.861, 11.528, 18.288], [-5.295, 8.508, 18.281], [-3.143, 2.018, 18.291], [0.75, 7.635, 18.291], [0.317, 4.61, 18.294], [-2.707, 5.048, 20.404], [-3.142, 2.024, 20.398], [0.748, 7.636, 20.404], [0.313, 4.612, 20.396], [-5.728, 5.472, 20.4], [-1.841, 11.094, 20.394], [-2.276, 8.07, 20.402], [-0.113, 1.591, 20.394], [-4.86, 11.525, 20.4], [-5.298, 8.496, 20.398], [-7.449, 4.185, 20.409], [-3.571, 9.788, 20.4], [-4.006, 6.77, 20.383], [-4.435, 3.753, 20.399], [2.478, 8.936, 20.409], [2.042, 5.901, 20.406], [-7.022, 7.198, 20.397], [-0.545, 9.372, 20.411], [-0.987, 6.347, 20.4], [-1.414, 3.317, 20.405], [-4.435, 3.751, 22.49], [-0.549, 9.365, 22.49], [-0.986, 6.344, 22.479], [-1.413, 3.315, 22.475], [-7.453, 4.178, 22.48], [-3.571, 9.79, 22.487], [-4.002, 6.773, 22.483], [2.477, 8.933, 22.472], [2.044, 5.908, 22.47], [-7.022, 7.205, 22.471], [-4.865, 11.524, 22.509], [-5.3, 8.494, 22.504], [-5.72, 5.477, 22.52], [-1.85, 11.086, 22.501], [0.746, 7.634, 22.509], [0.31, 4.625, 22.508], [-0.109, 1.576, 22.509], [-2.272, 8.07, 22.511], [-2.716, 5.048, 22.523], [-3.134, 2.028, 22.497]]}}, {"contact_face": "(100)", "contact_strains_percent": [2.1, 2.1], "area_angstrom2": 37.3, "formula": "As16In14N24Ti28", "electron_barrier_eV": -0.62, "hole_barrier_eV": 0.87, "interface_energy_J_per_m2": 1.77, "k_mesh": [4, 4, 1], "largest_force_eV_per_angstrom": 0.058, "relaxation_settled": true, "thickest_mixed_layer_angstrom": 0.0, "contact_atoms": 52, "contact_atoms_over_3.6_angstrom_from_the_semiconductors": 40, "structure_from_the_learned_potential": {"lattice_angstrom": [[4.319, 4.319, 0.0], [-4.319, 4.319, 0.0], [2.141, -2.136, 37.391]], "species": ["Ti", "Ti", "N", "N", "N", "N", "Ti", "Ti", "Ti", "Ti", "Ti", "Ti", "N", "N", "As", "As", "In", "In", "As", "As", "In", "In", "As", "As", "In", "In", "As", "As", "In", "In", "As", "As", "In", "In", "As", "As", "In", "In", "As", "As", "In", "In", "As", "As", "N", "N", "Ti", "Ti", "Ti", "Ti", "Ti", "Ti", "N", "N", "N", "N", "Ti", "Ti", "N", "N", "N", "N", "Ti", "Ti", "Ti", "Ti", "N", "N", "N", "N", "Ti", "Ti", "Ti", "Ti", "N", "N", "N", "N", "Ti", "Ti", "Ti", "Ti"], "cartesian_positions_angstrom": [[-2.145, 4.306, -13.826], [2.173, 4.306, -13.826], [-4.304, 4.305, -13.712], [0.015, 4.305, -13.712], [-2.143, 2.145, -13.709], [-2.144, 6.464, -13.709], [0.014, 2.148, -13.69], [0.013, 6.466, -13.69], [-4.303, 4.306, -11.683], [0.016, 4.309, -11.682], [-2.143, 2.146, -11.668], [-2.146, 6.465, -11.668], [0.016, 2.148, -11.639], [0.016, 6.467, -11.639], [2.174, 4.312, -10.095], [-2.145, 4.312, -10.095], [-4.299, 4.319, -8.373], [0.02, 4.319, -8.373], [0.001, 2.159, -6.91], [0.001, 6.478, -6.909], [-2.16, 2.16, -5.344], [2.16, 2.16, -5.344], [-2.16, 4.319, -3.818], [2.16, 4.319, -3.818], [4.319, 4.319, -2.29], [0.0, 4.319, -2.29], [0.0, 2.16, -0.764], [0.0, 6.478, -0.764], [-2.16, 2.16, 0.764], [2.16, 2.16, 0.764], [-2.16, 4.319, 2.29], [2.16, 4.319, 2.29], [4.319, 4.319, 3.818], [0.0, 4.319, 3.818], [0.0, 2.16, 5.344], [0.0, 6.478, 5.344], [2.159, 6.482, 6.852], [-2.16, 6.482, 6.852], [2.158, 4.322, 8.42], [-2.162, 4.322, 8.42], [-0.002, 4.334, 9.883], [-0.001, 0.015, 9.883], [-0.007, 6.487, 11.602], [-0.007, 2.168, 11.602], [2.151, 4.326, 13.153], [-2.167, 4.325, 13.153], [2.154, 2.167, 13.182], [-2.165, 2.168, 13.183], [4.311, 4.322, 13.195], [-0.007, 4.322, 13.195], [-2.168, 4.326, 15.205], [2.152, 4.324, 15.206], [2.152, 2.165, 15.224], [2.152, 6.484, 15.224], [4.313, 4.326, 15.228], [-0.006, 4.325, 15.228], [-0.009, 2.166, 15.337], [-0.009, 6.486, 15.337], [-0.007, 6.486, 17.364], [2.154, 4.327, 17.344], [-2.165, 4.327, 17.344], [-0.007, 2.166, 17.364], [-2.168, 2.169, 17.326], [-0.007, 0.008, 17.329], [-0.007, 4.327, 17.329], [2.151, 2.168, 17.326], [-0.005, 4.328, 19.454], [2.155, 2.168, 19.452], [-2.164, 2.168, 19.452], [-0.005, 0.009, 19.454], [2.153, 4.329, 19.453], [-0.006, 6.488, 19.454], [-0.007, 2.169, 19.454], [-2.166, 4.329, 19.453], [-0.004, 2.168, 21.54], [-2.164, 4.329, 21.561], [2.156, 4.329, 21.561], [-0.004, 6.487, 21.54], [2.154, 2.17, 21.578], [-0.006, 4.33, 21.582], [-0.005, 0.011, 21.582], [-2.165, 2.17, 21.579]]}, "structure_relaxed_in_r2scan": {"lattice_angstrom": [[4.319, 4.319, 0.0], [-4.319, 4.319, 0.0], [2.144, -2.143, 37.329]], "species": ["Ti", "Ti", "N", "N", "N", "N", "Ti", "Ti", "Ti", "Ti", "Ti", "Ti", "N", "N", "As", "As", "In", "In", "As", "As", "In", "In", "As", "As", "In", "In", "As", "As", "In", "In", "As", "As", "In", "In", "As", "As", "In", "In", "As", "As", "In", "In", "As", "As", "N", "N", "Ti", "Ti", "Ti", "Ti", "Ti", "Ti", "N", "N", "N", "N", "Ti", "Ti", "N", "N", "N", "N", "Ti", "Ti", "Ti", "Ti", "N", "N", "N", "N", "Ti", "Ti", "Ti", "Ti", "N", "N", "N", "N", "Ti", "Ti", "Ti", "Ti"], "cartesian_positions_angstrom": [[-2.146, 4.308, -13.806], [2.173, 4.308, -13.806], [-4.305, 4.307, -13.686], [0.014, 4.307, -13.686], [-2.145, 2.148, -13.686], [-2.145, 6.467, -13.686], [0.014, 2.148, -13.706], [0.014, 6.467, -13.706], [-4.304, 4.308, -11.663], [0.015, 4.309, -11.663], [-2.145, 2.146, -11.659], [-2.146, 6.465, -11.659], [0.014, 2.148, -11.68], [0.013, 6.467, -11.68], [2.172, 4.307, -10.1], [-2.147, 4.307, -10.1], [-4.306, 4.314, -8.378], [0.013, 4.314, -8.378], [0.001, 2.155, -6.866], [0.001, 6.474, -6.866], [-2.16, 2.16, -5.344], [2.16, 2.16, -5.344], [-2.16, 4.319, -3.818], [2.16, 4.319, -3.818], [4.319, 4.319, -2.29], [0.0, 4.319, -2.29], [0.0, 2.16, -0.764], [0.0, 6.478, -0.764], [-2.16, 2.16, 0.764], [2.16, 2.16, 0.764], [-2.16, 4.319, 2.29], [2.16, 4.319, 2.29], [4.319, 4.319, 3.818], [0.0, 4.319, 3.818], [0.0, 2.16, 5.344], [0.0, 6.478, 5.344], [2.16, 6.48, 6.866], [-2.159, 6.48, 6.866], [2.159, 4.32, 8.393], [-2.16, 4.32, 8.393], [-0.001, 4.325, 9.909], [-0.001, 0.006, 9.909], [-0.003, 6.484, 11.633], [-0.003, 2.165, 11.633], [2.157, 4.325, 13.218], [-2.162, 4.325, 13.218], [2.156, 2.166, 13.196], [-2.163, 2.166, 13.196], [4.317, 4.326, 13.2], [-0.002, 4.326, 13.2], [-2.162, 4.325, 15.244], [2.157, 4.325, 15.244], [2.157, 2.166, 15.224], [2.157, 6.485, 15.224], [4.316, 4.325, 15.224], [-0.003, 4.325, 15.224], [-0.002, 2.166, 15.344], [-0.002, 6.484, 15.344], [-0.003, 6.484, 17.355], [2.158, 4.325, 17.334], [-2.161, 4.325, 17.334], [-0.003, 2.165, 17.355], [-2.162, 2.166, 17.337], [-0.002, 0.006, 17.339], [-0.002, 4.325, 17.339], [2.156, 2.166, 17.337], [-0.002, 4.324, 19.431], [2.158, 2.165, 19.436], [-2.161, 2.165, 19.436], [-0.002, 0.005, 19.431], [2.157, 4.324, 19.433], [-0.002, 6.484, 19.433], [-0.002, 2.165, 19.433], [-2.162, 4.324, 19.433], [-0.002, 2.165, 21.512], [-2.161, 4.324, 21.532], [2.158, 4.324, 21.532], [-0.002, 6.484, 21.512], [2.158, 2.165, 21.528], [-0.002, 4.324, 21.53], [-0.001, 0.005, 21.53], [-2.161, 2.164, 21.528]]}}], "notes_on_the_results": {"notes": ["in cells 1 and 2 the two interfaces together are rich in the semiconductor's anions, as the search could choose among a face's endings and add atoms; a real contact with fewer to draw on could have another barrier", "at electron barriers under 0.11 eV the Fermi level is inside r²SCAN's own conduction band, whose electrons may hold the barrier up", "the search could add or remove atoms at the chemical potentials given, as if from a reservoir, and the interface energy includes what that gained; had the two crystals been their only source, with pure elements left over, the same cells would give 2.81 J/m², or less if those elements reacted in turn"]}, "run_times": ["structure search with the learned potential PET-MAD, 5 runs (82 to 225 atoms): 514 to 970 s each on 16 vCPUs (AMD EPYC, Intel Xeon).", "r²SCAN relaxation in our DFT code (225 atoms): 141 s on 60 vCPUs (AMD EPYC).", "r²SCAN single point in our DFT code (225 atoms): 695 s on 60 vCPUs (AMD EPYC).", "r²SCAN relaxation in our DFT code (82 atoms): 69 s on 16 vCPUs (AMD EPYC).", "r²SCAN single point in our DFT code (82 atoms): 60 s on 16 vCPUs (AMD EPYC)."]}